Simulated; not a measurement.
{"formula": "PdCu3", "space_group": "Pm-3m", "property": "relaxed structure and ground state", "method": {"name": "PBE", "program": "dft", "in_general": "The crystal is relaxed with density functional theory in a plane-wave PAW code, using PBE, a GGA functional, with spin. DFT starts from a learned potential's guess (PET-MAD or PET-OMat) where that lies near the starting structure, and from the starting structure too where the guess goes far. A few collinear magnetic orders are tried wherever a moment survives, and the relaxation keeps the starting symmetry unless such an order lowers it. All this is at 0 K, for perfectly ordered crystals, without zero-point energy, spin–orbit coupling, a Hubbard U or long-range dispersion forces."}, "values": {"volume_Å3_per_atom": 12.87, "density_g_per_cm3": 9.58, "formation_energy_eV_per_atom": -0.098, "band_gap_eV": 0.0, "magnetic_order": "none"}, "structure": {"cell": {"a": 3.72}, "sites": [["Pd", "1a", 0, 0, 0], ["Cu", "3c", 0, 0.5, 0.5]], "relaxed_in": "PBE", "starting_structure": "a measured one from the Crystallography Open Database", "before_relaxation": {"space_group": "Pm-3m", "cell": {"a": 3.69}, "sites": [["Pd", "1a", 0, 0, 0], ["Cu", "3c", 0, 0.5, 0.5]]}}, "measured": ["Measured at an unlisted temperature: a = 3.690 Å (Wyckoff, The Structure of Crystals, second edition, 1931; COD 5910109). Cells that old were often given in kX units, and so may be 0.2% too short. The relaxed volume is 2.5% larger."], "notes_on_the_results": {"notes": ["Relaxed PdCu₃: space group Pm-3m, 4 atoms in the primitive cell, 12.87 Å³ per atom, 9.58 g/cm³", "Neighbours: Pd has 12 Cu at 2.63 Å [cuboctahedron]. Cu has 4 Pd at 2.63 Å and 8 Cu at 2.63 Å [cuboctahedron]. The shortest Pd–Pd distance is 3.72 Å.", "Formation energy: −0.098 eV per atom, from fcc Pd (space group Fm-3m) and fcc Cu (space group Fm-3m).", "Magnetism: no moments. No lower state came from starting with parallel spins.", "Band gap (PBE): none, so it is a metal. The density of states at the Fermi level, averaged over about 0.1 eV, is 0.42 per eV per atom."]}, "run_times": {"this_calculation": ["PBE single point, 4 runs (4 atoms): from 3 s (256 k-points, spin-polarised) to 4 s (686 k-points, spin-polarised, light settings) on 4 vCPUs (AMD EPYC), summing to 13 s.", "PBE relaxation, 2 runs (4 atoms): 4 s (686 k-points, 5 steps) and 8 s (4,394 k-points, 4 steps) on 4 vCPUs (AMD EPYC).", "PBE single point with band energies (4 atoms, 864 k-points, bands at 146 k-points): 4 s on 4 vCPUs (AMD EPYC).", "Together these used 1.9 vCPU-minutes."]}}